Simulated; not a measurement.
{"formula": "LaScO2S", "space_group": "P4mm", "property": "relaxed structure and formation energy", "method": {"name": "r²SCAN", "program": "dft", "known_error": "On oxides and halides in our tests, it missed measured formation enthalpies by 0.07 eV per atom and volumes by 1% on average. Its competing phases and elements may have used one too. Put on one zero, their energies agreed within 0.13 meV per atom in nine of ten, but about one magnetic run in fifty ended in another state."}, "notes": ["A learned potential took the relaxation's first steps, and DFT finished it. No distortion of lower symmetry was looked for, except any that an order of spins or orbitals brings, so the crystal may be unstable against one.", "The hull is built from a list of measured and predicted phases of these elements, in the same method. Most of those were relaxed by a learned potential and then loosely by DFT, which in a few left the potential's cell as it was.", "In our tests the cohesive energies of 22 transition metals missed by 0.4 eV per atom on average, and a compound carries its elements' errors in proportion.", "Our list of phases has no other structure of this formula, so none was compared.", "The gap in r²SCAN is typically 20 to 30% too narrow, by our tests."], "values": {"formation_energy_eV_per_atom": -3.398, "energy_above_hull_meV_per_atom": 29, "cohesive_energy_eV_per_atom": 6.72, "band_gap_eV": 3.52, "gap_is_direct": false, "least_direct_gap_eV": 3.88, "density_g_per_cm3": 4.48, "volume_Å3_per_atom": 18.38, "magnetic_order": "none", "dimensions_of_bonding": 3, "is_polar": true, "nearest_neighbours_Å": {"Sc–O": 2.08, "La–O": 2.43, "Sc–S": 2.5}, "neighbours": {"La": "4 O at 2.43 Å and 4 S at 3.09 Å", "Sc": "4 O at 2.08 Å and 1 S at 2.50 Å [ScO₄S square pyramid; 1 more S at 3.35 Å]", "O": "2 Sc at 2.08 Å (144° apart) and 2 La at 2.43 Å", "S": "1 Sc at 2.50 Å and 4 La at 3.09 Å"}, "shortest_distances_of_other_pairs_Å": {"La–Sc": 3.47, "La–La": 3.96, "Sc–Sc": 3.96}, "lowest_mixture_of_other_formulas": [{"formula": "Sc2O3", "space_group": "Ia-3", "share_of_atoms": 0.5, "formation_energy_eV_per_atom": -3.857, "structure_is_from": "the Materials Project"}, {"formula": "La2OS2", "space_group": "P2_1/c", "share_of_atoms": 0.5, "formation_energy_eV_per_atom": -2.997, "structure_is_from": "the Materials Project"}], "energy_above_that_mixture_meV_per_atom": 29}, "structure": {"cell": {"a": 3.963, "c": 5.85}, "sites": [["La", "1a", 0, 0, 0], ["Sc", "1b", 0.5, 0.5, 0.35], ["O", "2c", 0.5, 0, 0.2405], ["S", "1b", 0.5, 0.5, 0.7776]], "relaxed_in": "r²SCAN", "before_relaxation": {"source": "a calculated one from the Alexandria database", "space_group": "P4mm", "cell": {"a": 3.976, "c": 5.876}, "sites": [["La", "1a", 0, 0, 0], ["Sc", "1b", 0.5, 0.5, 0.3508], ["O", "2c", 0.5, 0, 0.2389], ["S", "1b", 0.5, 0.5, 0.7774]]}}, "notes_on_the_results": {"notes": ["Through its 4 O and 4 S, La shares faces with 4 La, edges with 4 Sc, and corners with 4 La and 4 Sc. Through its 4 O and 1 S, Sc shares edges with 4 La, and corners with 4 La and 4 Sc (Sc–O–Sc 144°).", "The formation energy is relative to double hcp La, hcp Sc (ferromagnetic in r²SCAN, unlike the real metal; the moments lower that metal by about 40 meV per Sc atom), O₂ molecules and orthorhombic S₈.", "No moments survive from a start with parallel spins.", "The band gap is indirect, from Z to R. The least direct gap lies at Γ."]}, "run_times": {"relaxation_and_ground_state": ["The learned potential PET-MAD, first guess at the structure, which DFT may not use (5 atoms): 11 s on 4 vCPUs (AMD EPYC).", "r²SCAN single point, 2 runs (5 atoms): 9 s (96 k-points, spin-polarised) and 9 s (392 k-points) on 4 vCPUs (AMD EPYC).", "r²SCAN relaxation (5 atoms, 96 k-points, 6 steps): 9 s on 4 vCPUs (AMD EPYC).", "r²SCAN single point with band energies, 5 runs (5 atoms, 96 k-points): from 6 s (bands at 17 k-points) to 8 s (bands at 5 k-points) on 4 vCPUs (AMD EPYC), summing to 34 s.", "Together these used 4.8 vCPU-minutes."]}}